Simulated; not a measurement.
{"formula": "Ce5P4S", "space_group": "Immm", "property": "plasma frequency and Fermi velocity", "method": {"name": "r²SCAN", "program": "The DFT code and BoltzTraP2 26.3.1", "known_error": "In our tests on 28 metals, its plasma frequencies missed the measured ones by 13% in the median and were mostly too high, most of all in the magnets Fe and FeSn, at 1.7 and 2.6 times the measured."}, "notes": ["BoltzTraP2 interpolated the bands from 410 irreducible k-points. The sums over the Fermi surface are at 300 K, without spin–orbit coupling. The plasma frequency is Drude's, unscreened. All electrons are taken to have one mean free path λ, which isn't calculated. Correlations that make electrons heavier are left out.", "These are the figures of the magnetic order that is given, and can change much with that order.", "Where Ce's 4f states lie at the Fermi level, their correlation can make the real velocity and plasma frequency far lower.", "The remaining notes are on the crystal's structure and ground state.", "r²SCAN leaves the 4f electron of trivalent Ce at the Fermi level, which can make an insulator a metal. A partly filled 4f shell has several states in r²SCAN, and a calculation can end in one that is up to 0.1 eV per atom above the lowest.", "r²SCAN can give a metal moments that are too large, or that the real one lacks, and can choose the wrong order."], "caution": "The crystal's structure or ground state is in some doubt; see the notes after the results.", "values": {"plasma_frequency_eV": 2.49, "rms_fermi_velocity_1e5_m_per_s": 3.67, "resistivity_times_mean_free_path_1e-16_ohm_m2": 36.5, "lowest_plasma_frequency_eV": 2.29, "highest_plasma_frequency_eV": 2.63, "resistivity_times_mean_free_path_along_best_axis_1e-16_ohm_m2": 33.0, "resistivity_times_mean_free_path_along_worst_axis_1e-16_ohm_m2": 44.5, "spin_polarisation_of_current_percent": -38}, "structure": {"cell": {"a": 4.188, "b": 5.917, "c": 20.939}, "sites": [["Ce", "2a", 0, 0, 0], ["Ce", "4i", 0, 0, 0.2001], ["Ce", "4i", 0, 0, 0.3978], ["P", "4j", 0.5, 0, 0.0989], ["P", "4j", 0.5, 0, 0.3006], ["S", "2d", 0.5, 0, 0.5]], "relaxed_in": "r²SCAN", "starting_structure": "a calculated one from the Alexandria database"}, "ground_state": {"method": "r²SCAN", "program": "dft", "energy_above_hull_meV_per_atom": 3, "magnetic_order": "ferromagnetic", "kind_of_order_is_decided_in_this_method": false}, "notes_on_the_results": {"notes": ["The plasma frequency is 2.63 eV along b, 2.53 along a and 2.29 along c, with a root mean square of 2.49.", "The resistivity times λ is 33.0 × 10⁻¹⁶ Ω m² along b, 33.9 along a and 44.5 along c, with a harmonic mean of 36.5.", "The mean plasma frequency is 1.38 eV for the majority spin and 2.07 eV for the minority spin, which add in squares. In these sums the two spins have 0.34 and 0.11 states per eV and atom, with root-mean-square velocities of 2.35 and 6.15 × 10⁵ m/s. With one relaxation time, the current's spin polarisation is 38%, in favour of the minority spin.", "The remaining notes are on the crystal's structure and ground state.", "The magnetic order is undecided, since the lowest states are too close to rank with confidence.", "The magnetic order is in doubt, since the runs that ranked the orders may have filled the orbitals differently."]}, "run_times": {"this_property": ["r²SCAN single point with band energies, 5 runs (10 atoms, 336 k-points, spin-polarised): from 67 s to 3.5 min (both of those: bands at 320 k-points) on 16 vCPUs, summing to 12 min.", "BoltzTraP2, band interpolation and Boltzmann transport, 3 runs (10 atoms, 14 bands): from 6 s (65 irreducible k-points) to 7 s (166 irreducible k-points) on 4 vCPUs (AMD EPYC), summing to 19 s.", "Together these used 3.1 vCPU-hours."]}}